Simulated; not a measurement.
{"formula": "CoSb3", "space_group": "Im-3", "property": "the elastic constants, and the bulk, shear and Young's moduli", "method": {"name": "small strains, starting from the crystal as relaxed in revPBE+D3", "program": "our DFT code", "run_in": "revPBE+D3", "as_run": ["Our DFT code strained the relaxed crystal, in revPBE+D3."], "in_general": "The cell is strained slightly along each independent direction, its atoms are relaxed, and the elastic constants are read from the stresses, in the ground state's own method and magnetic order. The moduli are Hill's means for a dense polycrystal at 0 K. They say how a perfect crystal gives at first, and nothing of when it yields or breaks. Our DFT code, VASP or ABINIT gives the forces and stresses, and our own scripts fit the constants to them. Outside our DFT code they also relax the atoms, and they correct VASP's stress for its cutoff."}, "notes": ["Our DFT code strained the relaxed crystal, in revPBE+D3."], "structure": {"cell": {"a": 8.951}, "sites": [["Co", "8c", 0.25, 0.25, 0.25], ["Sb", "24g", 0, 0.1589, 0.3338]], "relaxed_in": "revPBE+D3", "starting_structure": "a measured one from the Crystallography Open Database"}, "values": {"bulk_modulus_in_GPa": 98, "shear_modulus_in_GPa": 64, "Young's_modulus_in_GPa": 158}, "notes_on_the_results": {"notes": ["Elastic constants in GPa (atoms relaxed under strains of about 1%): C₁₁ = 210, C₁₂ = 41.8, C₄₄ = 53.7.", "A polycrystal, by Hill's mean: bulk modulus 97.9 GPa, shear modulus 64.3 GPa, Young's modulus 158 GPa, Poisson's ratio 0.23."]}, "run_times": {"this_calculation": ["Our DFT code, revPBE+D3 relaxation in a fixed cell for the elastic constants, 2 runs (16 atoms, 9×9×9 k-mesh): 2.8 min (5 steps) and 3.3 min (4 steps) on 16 vCPUs."]}}